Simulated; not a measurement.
{"formula": "Sc6Ag5Ga", "space_group": "Cmmm", "property": "plasma frequency and Fermi velocity", "method": {"name": "r²SCAN", "program": "The DFT code and BoltzTraP2 26.3.1", "known_error": "In our tests on 28 metals, its plasma frequencies missed the measured ones by 13% in the median and were mostly too high, most of all in the magnets Fe and FeSn, at 1.7 and 2.6 times the measured."}, "notes": ["BoltzTraP2 interpolated the bands from 2620 irreducible k-points. The sums over the Fermi surface are at 300 K, without spin–orbit coupling. The plasma frequency is Drude's, unscreened. All electrons are taken to have one mean free path λ, which isn't calculated. Correlations that make electrons heavier are left out."], "structure": {"cell": {"a": 4.812, "b": 14.45, "c": 6.818}, "sites": [["Sc", "4k", 0, 0, 0.2531], ["Sc", "8n", 0, 0.3348, 0.2509], ["Ag", "2b", 0.5, 0, 0], ["Ag", "4i", 0, 0.1674, 0], ["Ag", "4j", 0, 0.1678, 0.5], ["Ga", "2c", 0.5, 0, 0.5]], "relaxed_in": "r²SCAN", "starting_structure": "a calculated one from the Alexandria database"}, "values": {"plasma_frequency_eV": 3.64, "rms_fermi_velocity_1e5_m_per_s": 3.95, "resistivity_times_mean_free_path_1e-16_ohm_m2": 15.7, "lowest_plasma_frequency_eV": 3.54, "highest_plasma_frequency_eV": 3.78, "resistivity_times_mean_free_path_along_best_axis_1e-16_ohm_m2": 14.2, "resistivity_times_mean_free_path_along_worst_axis_1e-16_ohm_m2": 16.9}, "ground_state": {"method": "r²SCAN", "program": "dft", "energy_above_hull_meV_per_atom": 5, "magnetic_order": "none"}, "notes_on_the_results": {"notes": ["The plasma frequency is 3.78 eV along a, 3.59 along c and 3.54 along b, with a root mean square of 3.64. On their own k-mesh, these sums have 0.64 states per eV and atom at the Fermi level.", "The resistivity times λ is 14.2 × 10⁻¹⁶ Ω m² along a, 16.3 along b and 16.9 along c, with a harmonic mean of 15.7."]}, "run_times": {"this_property": ["r²SCAN single point with band energies, 11 runs (12 atoms, 192 k-points): from 11 s (bands at 70 k-points) to 36 s (bands at 1,050 k-points) on 16 vCPUs, summing to 4.4 min.", "BoltzTraP2, band interpolation and Boltzmann transport, 5 runs (12 atoms, 9 bands): from 4 s (70 irreducible k-points) to 57 s (2,620 irreducible k-points) on 4 vCPUs (AMD EPYC), summing to 83 s.", "Together these used 76 vCPU-minutes."]}}